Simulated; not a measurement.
{"formula": "YNiSb", "space_group": "F-43m", "property": "infrared spectrum", "method": {"name": "r²SCAN, from the harmonic vibrations at Γ and the Born charges", "program": "dft", "known_error": "In our tests of r²SCAN on 200 measured infrared and Raman lines of 41 crystals, half of the frequencies were within 1.6% and nine in ten within 7%, soft ones worst, but no intensity was compared with a measurement."}, "notes": ["By symmetry, the optical modes are 2T2, seen in both Raman and infrared spectra.", "The values leave out spin–orbit coupling."], "caution": "The crystal's structure or ground state is in some doubt; see the notes after the results.", "values": {"infrared_active_lines": 2, "strongest_line_cm-1": 198, "its_intensity_km_per_mol": 289, "total_intensity_km_per_mol": 396, "highest_polar_longitudinal_frequency_cm-1": 210, "lines": [{"frequency_cm-1": 166, "symmetry": "T2", "relative_intensity": 37, "raman_active": true, "kinetic_energy": "Ni 55%, Sb 42%", "motion": "stretches Ni–Sb"}, {"frequency_cm-1": 198, "symmetry": "T2", "relative_intensity": 100, "raman_active": true, "kinetic_energy": "Y 65%, Ni 23%"}]}, "structure": {"cell": {"a": 6.33}, "sites": [["Y", "4a", 0, 0, 0], ["Ni", "4c", 0.25, 0.25, 0.25], ["Sb", "4b", 0.5, 0.5, 0.5]], "relaxed_in": "r²SCAN", "starting_structure": "a measured one from the Crystallography Open Database"}, "ground_state": {"method": "r²SCAN", "program": "dft", "energy_above_hull_meV_per_atom": 0, "magnetic_order": "none"}, "notes_on_the_results": {"notes": ["The Born charges, as means over directions and each element's atoms, are 2.10 for Y, −2.24 for Ni and 0.14 for Sb. A flat surface's strongest phonon polariton, at which the permittivity is −1, lies at 210 cm⁻¹.", "The lines are at their harmonic, transverse frequencies. Stability away from Γ wasn't calculated. Intensities are areas, averaged over directions and for a mole of the formula as it's written. A relative one has the largest as 100. Only the main shares of the kinetic energy are given. A line with no motion named may still stretch bonds.", "The remaining notes are on the crystal's structure and ground state.", "Without spin–orbit coupling, a narrow gap in r²SCAN of a compound of Sb, Te, Hg or Tl can be too wide as well as too narrow."]}, "run_times": {"this_property": ["r²SCAN DFPT Γ-point phonons, permittivity and Born charges with their ground state (3 atoms, 7×7×7 k-mesh, 7×7×7 k-mesh for the density and further k-points of its own for the field's response): 22 s on 4 vCPUs (AMD EPYC)."]}}